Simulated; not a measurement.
{"formula": "CuPO3F·2H2O", "space_group": "P2_1/c", "property": "a calculation that gave no result", "of": {"calculation": "magnetocrystalline anisotropy", "settings": {"functional": "r2SCAN", "self-consistent": false}}, "method": {"name": "magnetocrystalline anisotropy, for the crystal as relaxed in r²SCAN+U+rVV10 (U = 3 eV on Cu)", "program": "dft"}, "notes": ["The remaining notes are on the crystal's structure and ground state.", "In our tests on ten oxides and oxychlorides of divalent Cu, the gap in r²SCAN with a U missed measured ones by 0.4 eV on average, and was from 1.0 too narrow to 0.4 too wide.", "r²SCAN+U+rVV10 can choose the wrong magnetic order, or give one to a crystal that really has none."], "structure": {"cell": {"a": 7.501, "b": 7.678, "c": 9.071, "beta": 113.14}, "sites": [["Cu", "4e", 0.1124, 0.1842, 0.0482], ["H", "4e", 0.3088, 0.7376, 0.0253], ["H", "4e", 0.4111, -0.0075, 0.1159], ["H", "4e", 0.4442, 0.1715, 0.0417], ["H", "4e", 0.4971, 0.7197, 0.1841], ["P", "4e", 0.0456, 0.5052, 0.816], ["O", "4e", 0.0749, 0.5211, 0.6593], ["O", "4e", 0.0807, 0.676, 0.9068], ["O", "4e", 0.1581, 0.1464, 0.4134], ["O", "4e", 0.3914, 0.1213, 0.1169], ["O", "4e", 0.4387, 0.713, 0.585], ["F", "4e", 0.177, 0.5319, 0.2353]], "relaxed_in": "r²SCAN+U+rVV10 (U = 3 eV on Cu)", "starting_structure": "a measured one from the Crystallography Open Database"}, "ground_state": {"method": "r²SCAN+U+rVV10", "program": "dft", "energy_above_hull_meV_per_atom": 0, "magnetic_order": "antiferromagnetic"}, "notes_on_the_results": {"notes": ["The anisotropy is not settled, since second variation couldn't be solved, and self-consistent runs alone aren't made for an order of so low a symmetry. The finest k-mesh has 27 points, with a smearing of 0.05 eV."]}, "run_times": {"this_calculation": ["r²SCAN single point with force-theorem magnetic anisotropy, stopped by an error (48 atoms, 3×3×3 k-mesh, spin-polarised): 2.7 min on 16 vCPUs (AMD EPYC).", "r²SCAN single point (48 atoms, 3×3×3 k-mesh, spin-polarised): 52 s on 16 vCPUs (AMD EPYC).", "pymatgen, Ewald sums of magnetic dipoles: 1 s on 4 vCPUs (AMD EPYC).", "Together these used 57 vCPU-minutes."]}}